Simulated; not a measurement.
{"formula": "Cu3Mn3O8", "space_group": "P4_332", "property": "band gap", "method": {"name": "HSE06, without phonons or spin–orbit coupling", "program": "dft", "known_error": "In our tests on 44 magnetic insulators of 3d metals, HSE06 missed the measured gap, mostly an edge of absorption, by 0.7 eV on average, and was usually too wide."}, "notes": ["The least direct gap is taken within one spin.", "HSE06's band edges were sought on its k-mesh, at points where the ground state's bands lie at or near their edges, and where its own levels pointed to a narrower gap. So a place that symmetry doesn't fix is usually taken from those bands, and is only rough.", "HSE06 can hold up moments and open a false gap in a compound that is really a metal, as many with one d electron or a mixed valence are.", "Coordinates of k are in the reciprocal axes of the conventional cell.", "The remaining notes are on the crystal's structure and ground state.", "r²SCAN binds monovalent Cu in oxides too weakly against divalent Cu and the metal, by about 0.1 eV for each Cu atom in our test against measurement. So it makes Cu₂O unstable against CuO and Cu, though the real one is stable.", "r²SCAN+U can choose the wrong magnetic order, or give one to a crystal that really has none."], "caution": "The crystal's structure or ground state is in some doubt; see the notes after the results.", "structure": {"cell": {"a": 8.297}, "sites": [["Cu", "4a", 0.125, 0.125, 0.125], ["Cu", "8c", 0.5052, 0.5052, 0.5052], ["Mn", "12d", 0.125, 0.6216, 0.6284], ["O", "8c", 0.365, 0.365, 0.365], ["O", "24e", 0.1022, 0.8747, 0.1081]], "relaxed_in": "r²SCAN+U (U = 1.7 eV on Mn)", "starting_structure": "a calculated one from the Materials Project"}, "values": {"band_gap_eV": 0.71, "gap_type": "indirect, but nearly direct", "valence_top_at": "Γ", "conduction_bottom_at": "near k = (0.14, 0.01, 0.01)", "least_direct_gap_eV": 0.72, "least_direct_gap_at": "near k = (0.14, 0.01, 0.01)", "sizes_of_the_largest_moments_within_atomic_spheres_μB": {"Mn": 2.87, "Cu": 0.72, "O": 0.13}}, "ground_state": {"method": "r²SCAN+U", "program": "dft", "energy_above_hull_meV_per_atom": 16, "band_gap_eV": 0.1, "magnetic_order": "ferrimagnetic"}, "notes_on_the_results": {"notes": ["At their nearest, the two edges' k-points lie 0.10 Å⁻¹ apart.", "Both edges belong to the majority spin.", "The remaining notes are on the crystal's structure and ground state.", "In its magnetic order, a distortion strains the crystal by up to 2.3% and shifts atoms by up to 0.10 Å, which is averaged out in the structure that is given."]}, "run_times": {"this_property": ["HSE06 single point with band energies, 4 runs (56 atoms, 8 k-points, spin-polarised): from 2.8 min (bands at 8 k-points) to 4.1 min (bands at 12 k-points) on 32 vCPUs (AMD EPYC), summing to 14 min.", "PBEsol+U single point, 6 runs (56 atoms, 4 k-points, spin-polarised): 17 to 35 s each on 4 vCPUs (AMD EPYC), summing to 2.7 min.", "PBEsol+U search for the lowest filling of the orbitals (56 atoms, 4 k-points, spin-polarised, light settings): 48 s on 4 vCPUs (AMD EPYC).", "Together these used 7.7 vCPU-hours."]}}